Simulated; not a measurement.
{"formula": "C26H22N6S8", "space_group": "P-1", "property": "Bader charges", "method": {"name": "r²SCAN+rVV10, with Bader's analysis of the density", "program": "our DFT code", "known_error": "In our tests on over 100 crystals, our DFT code's and VASP's mean charges of an element differed by 0.01 e in the median, and by about 0.3 e at most, in perchlorates, where our DFT code's match a calculation with all the electrons."}, "notes": ["Sites are numbered by element in the order of the structure's list, and are given only where an element's atoms differ by 0.05 e or more.", "A Bader charge is not an oxidation state: in a salt it's usually smaller, and in an alloy it also counts how the atoms share the space.", "Our own script averages the atoms' charges, and gives any maximum of the density on a bond between two like atoms of a non-metal or metalloid to those atoms.", "Electrons between the atoms, as in an electride, count as an atom's unless the density has a maximum there."], "caution": "The crystal's structure or ground state is in some doubt; see the notes after the results.", "structure": {"cell": {"a": 7.179, "b": 8.407, "c": 12.32, "alpha": 100.69, "beta": 99.28, "gamma": 90.77}, "sites": [["C", "2i", 0.0326, 0.0609, 0.0455], ["C", "2i", 0.1159, 0.3368, 0.1789], ["C", "2i", 0.1415, 0.5162, 0.2134], ["C", "2i", 0.1615, 0.2246, 0.2435], ["C", "2i", 0.1914, 0.8509, 0.5381], ["C", "2i", 0.2147, 0.6292, 0.6318], ["C", "2i", 0.2443, 0.2557, 0.3651], ["C", "2i", 0.2409, 0.7979, 0.6405], ["C", "2i", 0.2904, 0.1645, 0.6926], ["C", "2i", 0.3139, 0.8933, 0.7452], ["C", "2i", 0.4132, 0.1166, 0.884], ["C", "2i", 0.4595, 0.9899, 0.9436], ["C", "2i", 0.4597, 0.1817, 0.6358], ["H", "2i", 0.0113, 0.5754, 0.1878], ["H", "2i", 0.2107, 0.1547, 0.4039], ["H", "2i", 0.1801, 0.5517, 0.3039], ["H", "2i", 0.1623, 0.1186, 0.6346], ["H", "2i", 0.1898, 0.365, 0.4094], ["H", "2i", 0.2529, 0.5609, 0.174], ["H", "2i", 0.2604, 0.2803, 0.741], ["H", "2i", 0.3983, 0.2715, 0.3769], ["H", "2i", 0.4146, 0.7784, 0.3021], ["H", "2i", 0.4337, 0.2716, 0.5825], ["H", "2i", 0.4889, 0.0672, 0.5848], ["N", "2i", 0.1519, 0.8835, 0.45], ["N", "2i", 0.1876, 0.4901, 0.6204], ["N", "2i", 0.3329, 0.0557, 0.7728], ["S", "2i", 0.0257, 0.2635, 0.039], ["S", "2i", 0.1243, 0.0226, 0.1764], ["S", "2i", 0.3987, 0.7995, 0.858], ["S", "2i", 0.437, 0.3143, 0.9383]], "relaxed_in": "r²SCAN+rVV10", "starting_structure": "a measured one from the Crystallography Open Database"}, "values": {"mean_charges_e": {"C": 0.16, "H": 0.06, "N": -1.28, "S": 0.28}, "charges_of_unlike_sites_e": {"C1": -0.34, "C2": -0.15, "C3": 0.0, "C4": -0.15, "C5": 0.94, "C6": 0.92, "C7": -0.01, "C8": 0.23, "C9": 0.3, "C10": 0.39, "C11": 0.09, "C12": -0.13, "C13": -0.01, "H1": 0.05, "H2": 0.08, "H3": 0.07, "H4": 0.09, "H5": 0.07, "H6": 0.06, "H7": 0.09, "H8": 0.04, "H9": 0.02, "H10": 0.04, "H11": 0.01, "S1": 0.34, "S2": 0.3, "S3": 0.36, "S4": 0.11}, "mean_basin_volumes_Å3": {"C": 9.5, "H": 6.5, "N": 18.3, "S": 25.8}}, "ground_state": {"method": "r²SCAN+rVV10", "program": "our DFT code", "energy_above_hull_meV_per_atom": 279, "magnetic_order": "none"}, "notes_on_the_results": {"notes": ["The basins leave out 2% of the cell, where the density is under 0.001 electrons per bohr³.", "The remaining notes are on the crystal's structure and ground state.", "Its volume ends 5% smaller than in the measured structure from which it began. The calculation leaves out thermal and zero-point expansion.", "The ground state's bands, in r²SCAN+rVV10, touch or overlap only slightly, and that functional can close a real gap."]}, "run_times": {"this_property": ["Our DFT code, r²SCAN+rVV10 single point with Bader charges (62 atoms, 140 k-points): 1.8 min on 16 vCPUs (Intel Xeon)."]}}